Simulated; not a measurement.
{"formula": "Cu2Al2TeS3", "space_group": "C2", "property": "point defect", "of": {"defect": "N on S's site", "site": ["S", "2b", 0, 0.7727, 0.5]}, "method": {"name": "HSE06 supercell at one k-point, with the atoms held where r²SCAN left them after a search in PBEsol, and corrected for its size", "program": "VASP 6.6.1, with our DFT code for the band gap and the permittivities, and pydefect 0.10.1 for the correction"}, "notes": ["Charges from +1 to −1 were calculated, in a supercell of 48 atoms whose images lie 10.2 Å apart. There, at one mean-value k-point, away from Γ, VASP relaxed nine defect structures with PBEsol, and then, with r²SCAN, the best at each charge that the defect held. A relaxation stops, often at its first step in the second functional, once it is predicted to gain under 4 meV more in the first or 8 meV in the second, and that gain is counted. One that runs out of steps may have up to 50 meV left. The size correction (after Kumagai and Oba) uses a static permittivity of 8.5 to 9.1 by axis. Of two sites it is on the one that is lowest at a charge of −1, by 0.18 eV in PBEsol. Its other charges were started only there, and on another site its levels may differ.", "Only the nearest neighbours are listed, so longer bonds may be left out.", "The remaining notes are on the crystal's structure and ground state.", "r²SCAN puts Cu's and Ag's filled d levels too high, so such a compound's gap is typically 0.6 to 1.1 eV too narrow, and can close."], "caution": "Some of these results are doubtful; see the notes after them.", "structure": {"cell": {"a": 12.073, "b": 5.477, "c": 5.485, "beta": 116.09}, "sites": [["Cu", "4c", 0.1373, 0, 0.8612], ["Al", "4c", 0.1321, 0.5441, 0.4006], ["Te", "2a", 0, 0.2658, 0], ["S", "2b", 0, 0.7727, 0.5], ["S", "4c", 0.25, 0.2785, 0.7402]], "relaxed_in": "r²SCAN", "starting_structure": "a calculated one from the Open Quantum Materials Database"}, "values": {"host_band_gap_eV": 2.38, "stable_charges": [0, -1], "transition_levels": [{"charges": "0/-1", "above_valence_band_eV": null, "below_conduction_band_eV": null}]}, "ground_state": {"method": "r²SCAN", "program": "our DFT code", "energy_above_hull_meV_per_atom": 46, "magnetic_order": "none"}, "notes_on_the_results": {"notes": ["VASP then ran HSE06 on two of the defect's structures and on the perfect cell, with the atoms held. Those are the states that were stable in r²SCAN or might become so, and the hybrid hasn't tested any other charge. The valence-band top is the perfect cell's highest level, moved by r²SCAN's step from its k-point to the true top, and the gap of 2.4 eV is HSE06's by our DFT code. These values leave out spin–orbit coupling, which hardly changes the ground state's gap.", "A carrier is widely spread in the hybrid. In so small a cell its exchange with itself and the size correction then make its level too deep, so that isn't settled. In our tests such acceptors came out 0.15 to 0.35 eV deeper than measured.", "As the Fermi level rises through the gap, the defect's charge goes from 0 to −1. (0/−1) isn't settled, and came out 0.20 eV above the valence-band top and 2.18 eV below the conduction-band bottom. No positive state was found to be stable in the gap.", "Counting from the valence-band top, the study from r²SCAN's energies, in the same gap, has (0/−1) shallow, about 0.11 eV from the valence-band top by a hydrogen-like model.", "At a charge of −1, it has 2 Al at 1.82 Å and 2 Cu at 2.01 Å, where S had 2 Al at 2.27 Å and 2 Cu at 2.31 Å. At a charge of 0, with one unpaired electron and 38% of the atoms' spin on two Cu, one N and two Te, it has 2 Al at 1.83 Å and 2 Cu at 1.99 Å, where S had 2 Al at 2.27 Å and 2 Cu at 2.31 Å.", "At a charge of 0 a carrier has a wide orbital, which in so small a cell gains up to 0.13 eV too much by exchange with itself, so it may be bound that much less."], "on_the_method": {"known_error": "Only two deep acceptors' levels were checked, which were 0.06 and 0.13 eV deeper than measured."}}, "run_times": {"this_property": ["Our DFT code, r²SCAN single point (8 atoms, 60 k-points): 9 s on 4 vCPUs (AMD EPYC).", "Our DFT code, HSE06 single point with band energies (8 atoms, 60 k-points, bands at 4 k-points): 75 s on 16 vCPUs (AMD EPYC).", "Our DFT code, r²SCAN single point with band energies (8 atoms, 128 k-points, bands at 4 k-points): 7 s on 4 vCPUs (AMD EPYC).", "Our DFT code, r²SCAN DFPT Γ-point phonons, permittivity and Born charges with their ground state (8 atoms, 96 k-points, further k-points of its own for the field's response): 49 s on 16 vCPUs (AMD EPYC).", "pydefect, finite-size charge corrections, 9 runs: 2 to 3 s each on 4 vCPUs, summing to 20 s.", "Its runs, timed or not, include those on the perfect crystal, and the semilocal search for the defect's structures."]}}